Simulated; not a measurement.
{"material": "amorphous Zn₅₁Ga₂₆Mg₂₃ oxide", "family": "amorphous oxide semiconductors", "design": {"base": "Zn", "second": "Ga", "second_percent": 26, "third": "Mg", "third_percent": 23, "fourth": null, "fourth_percent": 0}, "nominal_atomic_percent": {"Ga": 12.21, "Mg": 10.8, "O": 53.05, "Zn": 23.94}, "method": "One cell of this glass, which learned potentials quenched from the melt and DFT then relaxed. One cell's values scatter about the glass's. Springs kept the hot anions from pairing. So fast a quench leaves more disorder than a real glass has, and the composition may really crystallise or unmix. VASP then calculated the cells in r²SCAN+rVV10 at one k-point, without spin. A cell counts as relaxed if no force is over 0.15 eV/Å. A learned potential proposes how the ions follow a strain or a field, and directions in which it slides are pinned. That can leave one cell's modulus a fifth too high. The moduli are Voigt's averages, an upper bound. Neighbours are counted within 1.32 times the cation's usual distance to its three nearest anions, and their means are over the cations. The mean bond length averages each kind of bond's median. The formation energy is from the elements' crystals and molecules, whose runs had their own cutoff and k-meshes, with no correction. The electrons' responses are plain r²SCAN's. The spectrum is of independent electrons on a finer mesh, with the empty bands raised by HSE06's shift. Tauc's line is fitted where α is 30,000 to 200,000 per cm, and no gap is given where it ends well below the cells' lowest transitions. The index is at 633 nm, from ε∞ in a finite field, with that spectrum's dispersion.", "check_against_measurements": {"summary": "Against measurements on dense films and bulk glasses of oxides and oxynitrides, this method's mean error, and its root-mean-square error in a change, were: density 1% low and 5% (45 cases); Young's modulus 18% low and 21% (29 cases); index 1% high and 3% (34 cases); dielectric constant κ 3% low and 37% (76 cases); Tauc gap 13% low and 23% (31 cases, and 1 with no value). Over amorphous materials of all sorts, they were 1% high and 2% for 50 bond lengths, and 1% high and 13% for 53 coordination numbers. No formation energy or thermal conductivity was compared.", "properties": {"density": {"bar": "met", "least_change_taken_as_resolved": "12%"}, "Young's modulus": {"bar": "missed, with an error in a change of 21% (23% among films), against a bar of 11% and 64% for predicting no change", "least_change_taken_as_resolved": "26%"}, "refractive index": {"bar": "missed, with an error in a change of 4.1% among films, against a bar of 3.5% and 19% for predicting no change", "least_change_taken_as_resolved": "7%"}, "dielectric constant κ": {"bar": "missed, with an error in a change of 37% (45% among films), against a bar of 15% and 90% for predicting no change", "least_change_taken_as_resolved": "57%"}, "mean bond length": {"bar": "missed, with an error in a change of 2.7% among films, against a bar of 2% and 22% for predicting no change", "least_change_taken_as_resolved": "4%"}, "mean coordination number": {"bar": "missed, with an error in a change of 13% (15% among films), against a bar of 10% and 69% for predicting no change", "least_change_taken_as_resolved": "17%"}}}, "atoms_in_the_cell": {"Ga": 12, "Mg": 10, "O": 51, "Zn": 23}, "density_g_per_cm3": 4.782, "youngs_modulus_gpa": 98.435, "mean_coordination": 4.111, "mean_bond_length_angstrom": 1.946, "formation_energy_ev_per_atom": -1.952, "bulk_modulus_gpa": 96.334, "shear_modulus_gpa": 37.014, "failures": [], "structure_from_the_learned_potential": {"cubic_cell_side_angstrom": 10.603, "positions_angstrom": {"Ga": [[10.073, 0.939, 7.866], [2.07, 7.253, 4.989], [6.11, 9.64, 3.103], [4.433, 4.485, 2.029], [10.322, 9.088, 6.233], [9.99, 1.688, 4.869], [4.071, 5.512, 9.593], [0.205, 4.785, 5.733], [4.392, 1.707, 3.121], [1.381, 8.729, 2.245], [2.896, 0.571, 8.17], [7.011, 1.515, 5.384]], "Mg": [[9.288, 5.672, 10.054], [5.167, 4.116, 5.25], [4.317, 7.522, 1.432], [0.47, 0.533, 10.506], [7.261, 5.738, 1.794], [10.478, 5.887, 2.74], [2.775, 3.924, 7.548], [2.144, 10.496, 5.019], [5.285, 2.792, 7.788], [7.557, 9.216, 7.311]], "O": [[5.636, 8.669, 4.585], [5.352, 3.359, 3.258], [5.31, 6.11, 2.395], [2.384, 7.544, 1.222], [3.716, 6.532, 5.367], [7.764, 1.231, 1.218], [0.529, 2.27, 0.915], [2.137, 8.803, 3.954], [10.501, 7.133, 9.332], [6.21, 2.1, 9.374], [4.67, 4.732, 8.0], [3.47, 3.436, 5.773], [10.262, 0.735, 3.316], [2.703, 4.133, 2.455], [6.682, 0.097, 6.45], [1.115, 7.95, 6.441], [8.142, 2.471, 4.197], [4.889, 7.101, 10.219], [4.974, 4.279, 0.249], [4.942, 9.292, 1.775], [8.998, 4.99, 6.101], [5.845, 0.78, 3.861], [3.51, 2.284, 8.512], [7.852, 9.138, 2.758], [0.35, 0.198, 5.801], [7.446, 9.382, 9.335], [8.142, 4.59, 8.903], [6.461, 3.002, 6.301], [6.439, 5.585, 5.181], [3.737, 10.19, 9.513], [9.159, 1.95, 6.596], [3.139, 6.922, 8.291], [9.491, 9.75, 7.743], [10.363, 7.876, 2.588], [7.84, 3.944, 1.196], [9.282, 1.482, 9.478], [4.124, 1.585, 1.333], [2.374, 4.928, 9.998], [1.132, 0.644, 8.644], [8.546, 5.93, 3.261], [3.37, 10.446, 6.545], [0.915, 5.907, 4.421], [6.442, 7.453, 7.551], [0.411, 3.231, 4.711], [2.717, 1.368, 3.797], [7.917, 6.858, 0.323], [8.74, 8.175, 5.784], [0.003, 5.245, 0.911], [1.097, 4.854, 7.291], [9.819, 9.725, 0.507], [1.75, 10.312, 1.345]], "Zn": [[7.451, 0.641, 9.906], [3.645, 10.369, 0.862], [1.294, 1.315, 2.44], [7.136, 2.552, 2.452], [4.452, 2.332, 10.261], [2.326, 3.422, 4.284], [5.282, 6.844, 4.248], [3.7, 8.415, 9.181], [8.73, 7.788, 3.927], [8.315, 3.545, 7.358], [1.296, 6.51, 0.054], [1.522, 3.915, 0.841], [8.915, 8.181, 1.265], [1.205, 6.673, 7.931], [6.878, 3.787, 10.085], [9.458, 8.817, 9.439], [7.988, 4.496, 4.471], [6.648, 7.645, 9.598], [5.023, 9.877, 5.904], [8.985, 0.074, 2.104], [4.72, 6.54, 7.056], [7.713, 6.45, 6.474], [9.226, 2.625, 0.538]]}}, "structure_relaxed_by_dft": {"cubic_cell_side_angstrom": 10.569, "positions_angstrom": {"Ga": [[10.03, 0.938, 7.838], [2.081, 7.228, 4.957], [6.106, 9.624, 3.096], [4.414, 4.475, 2.026], [10.29, 9.066, 6.207], [9.955, 1.687, 4.841], [4.06, 5.495, 9.55], [0.198, 4.779, 5.707], [4.374, 1.709, 3.137], [1.368, 8.714, 2.225], [2.882, 0.568, 8.152], [7.02, 1.516, 5.385]], "Mg": [[9.262, 5.655, 10.003], [5.135, 4.121, 5.239], [4.308, 7.505, 1.432], [0.463, 0.54, 10.477], [7.233, 5.707, 1.784], [10.437, 5.85, 2.721], [2.762, 3.914, 7.54], [2.137, 10.459, 5.007], [5.247, 2.763, 7.737], [7.524, 9.177, 7.297]], "O": [[5.631, 8.65, 4.582], [5.333, 3.364, 3.27], [5.304, 6.1, 2.383], [2.384, 7.521, 1.209], [3.715, 6.469, 5.324], [7.706, 1.198, 1.217], [0.509, 2.261, 0.926], [2.155, 8.786, 3.929], [10.467, 7.108, 9.293], [6.192, 2.1, 9.319], [4.669, 4.703, 7.966], [3.466, 3.393, 5.778], [10.239, 0.689, 3.314], [2.676, 4.129, 2.449], [6.66, 0.106, 6.46], [1.129, 7.935, 6.409], [8.134, 2.465, 4.164], [4.867, 7.083, 10.193], [4.96, 4.266, 0.246], [4.936, 9.267, 1.769], [8.964, 4.978, 6.086], [5.844, 0.789, 3.863], [3.483, 2.285, 8.5], [7.835, 9.091, 2.748], [0.36, 0.219, 5.8], [7.429, 9.346, 9.32], [8.096, 4.613, 8.857], [6.441, 3.013, 6.271], [6.418, 5.57, 5.182], [3.76, 10.165, 9.481], [9.093, 1.937, 6.564], [3.14, 6.901, 8.245], [9.449, 9.717, 7.717], [10.33, 7.836, 2.582], [7.794, 3.916, 1.195], [9.249, 1.489, 9.455], [4.108, 1.597, 1.342], [2.357, 4.907, 9.951], [1.12, 0.627, 8.626], [8.515, 5.896, 3.243], [3.354, 10.402, 6.529], [0.915, 5.888, 4.387], [6.416, 7.44, 7.537], [0.406, 3.227, 4.682], [2.7, 1.362, 3.803], [7.894, 6.816, 0.321], [8.706, 8.148, 5.77], [10.557, 5.214, 0.896], [1.094, 4.832, 7.268], [9.811, 9.679, 0.505], [1.746, 10.295, 1.325]], "Zn": [[7.417, 0.639, 9.87], [3.641, 10.346, 0.861], [1.295, 1.321, 2.44], [7.09, 2.524, 2.445], [4.445, 2.327, 10.232], [2.32, 3.424, 4.28], [5.293, 6.832, 4.226], [3.702, 8.388, 9.154], [8.709, 7.747, 3.92], [8.255, 3.537, 7.332], [1.286, 6.487, 0.056], [1.512, 3.891, 0.82], [8.885, 8.142, 1.254], [1.207, 6.66, 7.897], [6.841, 3.796, 10.036], [9.435, 8.787, 9.402], [7.953, 4.476, 4.459], [6.624, 7.619, 9.585], [5.01, 9.852, 5.895], [8.96, 0.066, 2.09], [4.721, 6.512, 7.012], [7.69, 6.425, 6.476], [9.178, 2.621, 0.549]]}}, "run_times": ["melt and quench on the learned potential PET-MAD-S 1.6 (with VASP's single points, to correct its pressure), 6 runs (96 to 100 atoms): 1,745 to 8,418 s each on 16 vCPUs (AMD EPYC, Intel Xeon).", "r²SCAN+rVV10 relaxation in VASP, 6 runs (96 to 100 atoms): 537 to 1,236 s each on 16 vCPUs (AMD EPYC, Intel Xeon).", "r²SCAN response to a field in VASP, 4 runs (96 to 100 atoms): 859 to 2,006 s each on 16 vCPUs (AMD EPYC, Intel Xeon).", "r²SCAN+rVV10 force constants in VASP, 4 runs (96 to 100 atoms): 753 to 1,654 s each on 16 vCPUs (AMD EPYC, Intel Xeon).", "r²SCAN+rVV10 elastic constants in VASP, 6 runs (96 to 100 atoms): 1,970 to 2,259 s each on 16 vCPUs (AMD EPYC, Intel Xeon).", "HSE06 levels in VASP, 4 runs (96 to 100 atoms): 240 to 309 s each on 16 vCPUs (AMD EPYC, Intel Xeon).", "r²SCAN optical spectrum in VASP, 4 runs (96 to 100 atoms): 1,376 to 1,910 s each on 16 vCPUs (AMD EPYC)."]}